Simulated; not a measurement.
{"formula": "C10H8N14O10", "space_group": "P-1", "property": "orbital make-up of the electronic states", "method": {"name": "r²SCAN+rVV10, with Löwdin's projections of the states", "program": "our DFT code", "known_error": "In our tests on 61 crystals, our DFT code and VASP agreed within 0.05 eV on a centre and 1 point on a share nine times in ten, but another choice of orbitals often changes a share by 10 to 60% of itself, and typically moves a centre by 0.1 eV, or by 0.3 for an early metal's d and 0.7 for a metal's p."}, "notes": ["Our DFT code projects the states on free atoms' orbitals, made orthogonal by Löwdin's method, and our own script averages over energy, so counts and shares are approximate.", "A shell's centre is the mean energy of the middle 80% of its filled states, over all its element's atoms, and its marks are the means around their 10% and 90% points. Its count includes its share of the bonds, so a formally empty shell has one too.", "Energies are from the valence-band top, and states are counted down to −12 eV. A shell may have gaps between its marks, so its centre is a mean and needn't be a level. Weight in a distant band can pull a mark far out, and the centre too.", "The shares of the highest filled and the lowest empty state are means over any states that are degenerate with them. Those within 0.3 eV can differ, since a flatter band nearby can outweigh that state.", "The rest of the states lies in shells that aren't named, such as most elements' outer s, or in no orbital, as between the atoms.", "The remaining notes are on the crystal's structure and ground state.", "In a crystal of molecules, the gap in r²SCAN+rVV10 was typically 35 to 45% narrower than by G₀W₀ in our tests."], "caution": "Some of these results are doubtful; see the notes after them.", "structure": {"cell": {"a": 7.447, "b": 7.671, "c": 8.912, "alpha": 95.88, "beta": 105.88, "gamma": 117.12}, "sites": [["C", "2i", 0.0024, 0.4815, 0.0773], ["C", "2i", 0.0471, 0.098, 0.7992], ["C", "2i", 0.131, 0.5148, 0.3276], ["C", "2i", 0.2879, 0.5888, 0.4899], ["C", "2i", 0.3665, 0.1327, 0.8741], ["H", "2i", 0.1164, 0.9493, 0.2758], ["H", "2i", 0.152, 0.97, 0.6393], ["H", "2i", 0.4493, 0.2972, 0.1117], ["H", "2i", 0.507, 0.1239, 0.8754], ["O", "2i", 0.1885, 0.5913, 0.2055], ["O", "2i", 0.2298, 0.2728, 0.4781], ["O", "2i", 0.2835, 0.8792, 0.5036], ["O", "2i", 0.4208, 0.4933, 0.7121], ["O", "2i", 0.4844, 0.1314, 0.2925], ["N", "2i", 0.0711, 0.6264, 0.7241], ["N", "2i", 0.1441, 0.2051, 0.9505], ["N", "2i", 0.1558, 0.6496, 0.8875], ["N", "2i", 0.1807, 0.0516, 0.7494], ["N", "2i", 0.3164, 0.4488, 0.565], ["N", "2i", 0.3429, 0.2244, 0.9942], ["N", "2i", 0.3693, 0.7874, 0.5732]], "relaxed_in": "r²SCAN+rVV10", "starting_structure": "a measured one from the Crystallography Open Database"}, "values": {"filled_shells": {"C 2p": {"electrons_per_atom": 2.2, "centre_eV": -5.7, "lower_mark_eV": -10.3, "upper_mark_eV": -1.1}, "H 1s": {"electrons_per_atom": 0.5, "centre_eV": -7.67, "lower_mark_eV": -10.7, "upper_mark_eV": -5.9}, "O 2p": {"electrons_per_atom": 4.3, "centre_eV": -3.82, "lower_mark_eV": -8.5, "upper_mark_eV": -1.0}, "N 2p": {"electrons_per_atom": 2.8, "centre_eV": -5.45, "lower_mark_eV": -9.9, "upper_mark_eV": -1.8}}, "shares_within_0.3_eV_of_the_valence_band_top_percent": {"C 2p": 41, "O 2p": 38, "N 2p": 19, "the rest": 2}, "shares_within_0.3_eV_of_the_conduction_band_bottom_percent": {"O 2p": 56, "N 2p": 39, "C 2p": 2, "H 1s": 1, "the rest": 3}, "shares_of_the_highest_filled_state_percent": {"C 2p": 41, "O 2p": 37, "N 2p": 20, "the rest": 2}, "shares_of_the_lowest_empty_state_percent": {"O 2p": 55, "N 2p": 39, "C 2p": 1, "H 1s": 1, "the rest": 4}}, "ground_state": {"method": "r²SCAN+rVV10", "program": "our DFT code", "energy_above_hull_meV_per_atom": 553, "magnetic_order": "none"}, "notes_on_the_results": {"notes": ["What a shell has below the lowest energy that is counted, as in the 2s bands of N, O and F, is left out, so its count can be short. That limit may run through a band here, so the marks and centres of C 2p and H 1s may depend on it."]}, "run_times": {"this_property": ["Our DFT code, r²SCAN+rVV10 single point with density of states (42 atoms, 48 k-points, 567-point k-mesh for the density of states): 1.8 min on 16 vCPUs (AMD EPYC)."]}}